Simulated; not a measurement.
{"formula": "Ba3SrZn2W2O12", "space_group": "R3m", "property": "point defect", "of": {"defect": "Sr vacancy"}, "method": {"name": "DD-RSH-CAM supercell at one k-point, with the atoms held where r²SCAN left them after a search in PBEsol, and corrected for its size", "program": "VASP 6.6.1, with our DFT code for the band gap and the permittivities, and pydefect 0.10.1 for the correction"}, "notes": ["Charges from +4 to −2 were calculated, in a supercell of 60 atoms whose images lie 9.9 Å apart. There, at one mean-value k-point, away from Γ, VASP relaxed 40 defect structures with PBEsol, and then, with r²SCAN, the best at each charge that the defect held. A relaxation stops, often at its first step in the second functional, once it is predicted to gain under 4 meV more in the first or 8 meV in the second, and that gain is counted. One that runs out of steps may have up to 50 meV left. The size correction (after Kumagai and Oba) uses a static permittivity of 34 to 36 by axis.", "At a charge of 0 or above, the vacancy's holes can bond the anions around it in many ways. So further starting structures brought those anions together, or moved one towards the empty site. The most promising new structures, if any, were also relaxed in r²SCAN, and count where it finds them clearly lower. A still lower one isn't ruled out.", "Only the nearest neighbours are listed, so longer bonds may be left out.", "The remaining notes are on the crystal's structure and ground state.", "In a wide-gap oxide of Ti, V, Nb, Ta, Mo or W, the gap in r²SCAN is typically 0 to 15% below the measured edge of absorption, by our tests."], "caution": "Some of these results are doubtful; see the notes after them.", "values": {"host_band_gap_eV": 5.56, "stable_charges": null, "transition_levels": [{"charges": "+4/+2", "above_valence_band_eV": null, "below_conduction_band_eV": null}, {"charges": "+2/-2", "above_valence_band_eV": 1.87, "below_conduction_band_eV": 3.69}]}, "structure": {"cell": {"a": 5.716, "c": 27.984}, "sites": [["Ba", "3a", 0, 0, 0], ["Ba", "3a", 0, 0, 0.2499], ["Ba", "3a", 0, 0, 0.4997], ["Sr", "3a", 0, 0, 0.7498], ["Zn", "3a", 0, 0, 0.1246], ["Zn", "3a", 0, 0, 0.6251], ["W", "3a", 0, 0, 0.3756], ["W", "3a", 0, 0, 0.8739], ["O", "9b", 0.1576, 0.8424, 0.8339], ["O", "9b", 0.1599, 0.8401, 0.3362], ["O", "9b", 0.1745, 0.8255, 0.0816], ["O", "9b", 0.1748, 0.8252, 0.5806]], "relaxed_in": "r²SCAN", "starting_structure": "a calculated one from the Materials Project"}, "ground_state": {"method": "r²SCAN", "program": "our DFT code", "energy_above_hull_meV_per_atom": 6, "magnetic_order": "none"}, "notes_on_the_results": {"notes": ["VASP then ran DD-RSH-CAM on six of the defect's structures and on the perfect cell, with the atoms held. Those are the states that were stable in r²SCAN or might become so, and the hybrid hasn't tested any other charge. The valence-band top is the perfect cell's highest level, moved by r²SCAN's step from its k-point to the true top, and the gap of 5.6 eV is DD-RSH-CAM's by our DFT code. These values leave out spin–orbit coupling, which narrows the ground state's gap by 0.09 eV. DD-RSH-CAM's share of exact exchange falls from 100% at short range to 22% at long range, which is the inverse of the crystal's electronic permittivity, and is half way between at 0.3 Å. Where a band edge is made of d levels whose shell isn't full, DD-RSH-CAM's gap can be far too wide: by 1 to 3 eV in the monoxides from MnO to NiO (Liu et al., 2020, J. Phys.: Condens. Matter 32, 015502). In our tests it is 0.7 eV too wide in TiO₂, whose shell is empty, and in LiCoO₂, whose cobalt has no moment, it is 6.5 eV where HSE06 gives 4.2.", "As the Fermi level rises through the gap, the defect's charge seems to go from +4 to +2, then −2. (+4/+2) isn't settled: at a charge of +3, its electron might trap itself in so polar a crystal, and no distortion that would trap it was calculated. Whatever that state's energy, the charges +4 and +2 cross 0.88 eV above the valence-band top and 4.68 eV below the conduction-band bottom. The charge of +2 may not be stable at all, since the state at a charge of +3 may lie lower. (+2/−2) lies 1.87 eV above the valence-band top and 3.69 eV below the conduction-band bottom. It takes more than one electron at once (negative U), and there the charge +1 lies 0.19 eV higher, 0 lies 0.21 eV higher and −1 lies 0.16 eV higher.", "Counting from the valence-band top, the study from r²SCAN's energies, in HSE06's gap of 4.5 eV, has (+4/+2) unsettled at 0.02 eV; (+2/−2) at 0.94 eV. That puts (+2/−2) 3.54 eV below HSE06's conduction-band bottom.", "At a charge of −2, its 12 nearest O (at first 2.83 to 2.86 Å away) move about 0.1 Å outwards. At a charge of +2, one O atom nearby moves 2.4 Å towards the site, and then has 2 O at 1.48 Å. At a charge of +4, one O atom nearby moves 2.6 Å, into the empty site, and then has 2 O at 1.48 Å, and 5 atoms have between them formed 3 O–O bonds of 1.48 to 1.53 Å.", "At a charge of +1, DD-RSH-CAM leaves a force of 2.9 eV/Å, net of any in the perfect cell, on an atom of a localised state that misses being stable by 0.19 eV, so that state might gain up to some tenths of an eV by relaxing.", "The study in r²SCAN has these doubts, which the hybrid hasn't tested. With the Fermi level at the valence-band top, Ba on Sr's site and a distant vacancy of Ba together cost 1.1 eV less, so there this vacancy may turn into such a pair."], "on_the_method": {"known_error": "This sort of defect wasn't checked systematically, but donors' levels deeper than 0.1 eV were 0.4 eV from measured ones on average, and anion vacancies' 0.2 eV."}}, "run_times": {"this_property": ["Our DFT code, r²SCAN DFPT permittivity and Born charges with their ground state (20 atoms, 32 k-points, further k-points of its own for the field's response): 35 s on 4 vCPUs (AMD EPYC 9R45).", "Our DFT code, RPA@r²SCAN dielectric matrix at one q-point with its ground state (20 atoms, 4 k-points, 1,101 empty bands, 150 eV screening cutoff): 35 s on 16 vCPUs (Intel Xeon).", "Our DFT code, DD-RSH-CAM single point (20 atoms, 25 k-points): 45 s on 16 vCPUs (AMD EPYC).", "Our DFT code, DD-RSH-CAM's screened stand-in single point with band energies (20 atoms, 25 k-points, bands at 3 k-points): 50 s on 16 vCPUs (AMD EPYC).", "Our DFT code, r²SCAN single point (20 atoms, 32 k-points): 15 s on 4 vCPUs (Intel Xeon).", "Our DFT code, HSE06 single point with band energies (20 atoms, 25 k-points, bands at 3 k-points): 63 s on 16 vCPUs (AMD EPYC).", "Our DFT code, r²SCAN single point with band energies (20 atoms, 108 k-points, bands at 4 k-points): 24 s on 4 vCPUs (Intel Xeon).", "Our DFT code, r²SCAN DFPT Γ-point phonons, permittivity and Born charges with their ground state (20 atoms, 32 k-points, further k-points of its own for the field's response): 41 s on 16 vCPUs (AMD EPYC).", "pydefect, finite-size charge corrections, 44 runs: 2 to 4 s each on 4 vCPUs, summing to 1.8 min.", "Its runs, timed or not, include those on the perfect crystal, and the semilocal search for the defect's structures."]}}